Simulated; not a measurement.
{"formula": "Ta3Ru", "space_group": "P4/mmm", "property": "electric field gradients and quadrupole couplings", "method": {"name": "r²SCAN", "program": "dft", "known_error": "In our tests on 74 crystals, 83 quadrupole couplings of various elements lay typically 10% from the measured ones, and within 25% four times in five, though small ones can be far off."}, "notes": ["The gradients are for atoms at rest. Vzz is the tensor's principal value of largest size. A coupling is the size of eQVzz/h, for the isotope's tabulated quadrupole moment Q (Stone, IAEA, INDC(NDS)-0833, 2021). A site's number counts its element's sites in the structure's order.", "Spin–orbit coupling is left out, which can move the gradients at and beside Ta. In our tests it moved some heavy elements' by next to nothing, and Bi's in Bi₂Se₃ by over half."], "caution": "Some of these results are doubtful; see the notes after them.", "structure": {"cell": {"a": 3.201, "c": 6.559}, "sites": [["Ta", "1a", 0, 0, 0], ["Ta", "2h", 0.5, 0.5, 0.2575], ["Ru", "1b", 0, 0, 0.5]], "relaxed_in": "r²SCAN", "starting_structure": "a calculated one from the Alexandria database"}, "values": {"sites": {"Ta1": {"Vzz_1e21_V_per_m2": 24.0, "asymmetry": 0.0, "isotope": "181Ta", "quadrupole_coupling_size_MHz": 1838, "highest_NQR_line_MHz": 394}, "Ta2": {"Vzz_1e21_V_per_m2": 1.68, "asymmetry": 0.0, "isotope": "181Ta", "quadrupole_coupling_size_MHz": 129, "highest_NQR_line_MHz": 27.6}, "Ru": {"Vzz_1e21_V_per_m2": -6.93, "asymmetry": 0.0, "Vzz_axis": "along c", "isotope": "101Ru", "quadrupole_coupling_size_MHz": 77.0, "highest_NQR_line_MHz": 23.1}}}, "ground_state": {"method": "r²SCAN", "program": "dft", "energy_above_hull_meV_per_atom": 0, "magnetic_order": "none"}, "notes_on_the_results": {"notes": ["By Löwdin's projections, Ru's d orbitals hold 7.33 electrons, and dxy + dx²−y² − (dxz + dyz)/2 − dz² is +0.03, with z along the axis of Vzz. These counts move charge from anions to cations, so they compare only between sites with like neighbours, and to about 0.03 electron. A positive imbalance makes Vzz more positive, but uneven p orbitals, which aren't counted, often outweigh it.", "At Ta1 and Ta2, a coarser mesh of k-points may change the gradient by up to a quarter, or by 0.04 × 10²¹ V/m² where it is small."]}, "run_times": {"this_property": ["r²SCAN single point with electric field gradients (4 atoms, 14,872 k-points): 11 s on 16 vCPUs (AMD EPYC).", "r²SCAN single point with electric field gradients (4 atoms, 5,776 k-points): 16 s on 4 vCPUs (AMD EPYC).", "r²SCAN single point (4 atoms, 3,150 k-points): 14 s on 4 vCPUs (AMD EPYC).", "Together these used 4.9 vCPU-minutes."]}}